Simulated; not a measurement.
{"formula": "Nd3S4", "space_group": "I-43d", "property": "Bader charges", "method": {"name": "r²SCAN, with Bader's analysis of the density", "program": "our DFT code", "known_error": "In our tests on ten compounds of lanthanides with 4f in the core, our DFT code's charge on the lanthanide was 0.03 to 0.08 e higher than VASP's, and no other element's differed by more."}, "notes": ["A Bader charge is not an oxidation state: in a salt it's usually smaller, and in an alloy it also counts how the atoms share the space.", "Our own script averages the atoms' charges, and gives any maximum of the density on a bond between two like atoms of a non-metal or metalloid to those atoms.", "Electrons between the atoms, as in an electride, count as an atom's unless the density has a maximum there.", "The remaining notes are on the crystal's structure and ground state.", "Nd is calculated as trivalent, with its 4f electrons held in the core, so their moment and levels are left out. Its PAW file is pslibrary's, regenerated with an added f projector that was set by agreement with VASP."], "caution": "The crystal's structure or ground state is in some doubt; see the notes after the results.", "values": {"mean_charges_e": {"Nd": 1.83, "S": -1.37}, "mean_basin_volumes_Å3": {"Nd": 18.8, "S": 25.5}}, "structure": {"cell": {"a": 8.588}, "sites": [["Nd", "12a", 0.375, 0, 0.25], ["S", "16c", 0.0739, 0.0739, 0.0739]], "relaxed_in": "r²SCAN", "starting_structure": "a calculated one from the Materials Project"}, "ground_state": {"method": "r²SCAN", "program": "our DFT code", "energy_above_hull_meV_per_atom": 39, "magnetic_order_without_4f_moments": "none"}, "notes_on_the_results": {"notes": ["The remaining notes are on the crystal's structure and ground state.", "Learned potentials relaxed some other structures of this formula and put them higher, and DFT didn't calculate them, so one may still be lower."]}, "run_times": {"this_property": ["Our DFT code, r²SCAN single point with Bader charges (14 atoms, 7×7×7 k-mesh): 35 s on 4 vCPUs (AMD EPYC)."]}}